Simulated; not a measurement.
{"formula": "MgHgSi2P4", "space_group": "I-4", "property": "piezoelectric response", "method": {"name": "r²SCAN, from the Berry phases and stresses of strained cells, the Born charges and the vibrations at Γ, at 0 K", "program": "dft", "known_error": "In our tests of r²SCAN on three crystals like wurtzite, d₃₃ was 2 to 20% from the measured one, and a soft crystal's coefficients, or those whose electrons' and atoms' parts largely cancel, can be much further off."}, "notes": ["The coefficients are the independent ones of one domain, in Voigt's notation, with x along a and y in the plane of a and b. e is for a held strain, and d for a free crystal.", "The values leave out spin–orbit coupling.", "The remaining notes are on the crystal's structure and ground state.", "The gap in r²SCAN is typically 20 to 30% too narrow, by our tests."], "caution": "Some of these results are doubtful; see the notes after them.", "structure": {"cell": {"a": 5.674, "c": 10.428}, "sites": [["Mg", "2a", 0, 0, 0], ["Hg", "2c", 0, 0.5, 0.25], ["Si", "2b", 0, 0, 0.5], ["Si", "2d", 0, 0.5, 0.75], ["P", "8g", 0.2064, 0.2533, 0.6231]], "relaxed_in": "r²SCAN", "starting_structure": "a calculated one from the Open Quantum Materials Database"}, "values": {"largest_longitudinal_e_C_per_m2": 0.17, "largest_longitudinal_d_pC_per_N": 1.7, "largest_shear_d_pC_per_N": 3.7, "size_of_hydrostatic_d_pC_per_N": 0.0, "largest_longitudinal_g_mV_m_per_N": 14.7, "largest_thickness_coupling_k2_percent": 0.2, "largest_shear_thickness_coupling_k2_percent": 0.7, "largest_clamped_film_e31f_C_per_m2": 0.23, "largest_harvesting_figure_GPa": 0.5, "e_C_per_m2": {"e14": 0.2, "e15": 0.05, "e31": 0.09, "e36": 0.0}, "d_pC_per_N": {"d14": 3.6, "d15": 0.9, "d31": 1.4, "d36": 0.1}, "elastic_constants_GPa": {"C11": 125, "C12": 59.7, "C13": 66.1, "C33": 108, "C44": 55.8, "C66": 52.8, "C16": -1.8}}, "ground_state": {"method": "r²SCAN", "program": "dft", "energy_above_hull_meV_per_atom": 0, "magnetic_order": "none"}, "notes_on_the_results": {"notes": ["The longitudinal e is largest in size along (x, y, z) = (0.69, 0.43, 0.58), at +0.17 C/m². Of that, −0.65 comes from the electrons with the atoms held, and +0.82 from the atoms' shifts.", "A plate's most nearly longitudinal thickness vibration has a coupling k² of up to 0.2%, with the plate's normal along (x, y, z) = (0.72, 0.41, 0.56). Along it, the static permittivity with the cell held is 12.7, and the stiffness against stretching is 152 GPa. A shear thickness vibration's k² is up to 0.7%, with the normal along (x, y, z) = (0.79, 0.61, 0.00). Its motion is along (x, y, z) = (0.00, 0.00, 1.00), with an e of 0.21 C/m² in size and a stiffness at zero field of 55.8 GPa. The static permittivity along that normal is 13.0.", "In a film that its substrate holds in the plane, the transverse coefficient e₃₁,f, which is the charge on its faces for a stretch in the plane, is up to 0.23 C/m² in size, with the film's normal along (x, y, z) = (−0.18, 0.83, 0.53). With that normal, e₃₁,f is +0.23 C/m² for a stretch along (x, y, z) = (0.75, −0.23, 0.62), against −0.02 for one across that. Of the +0.23, −0.36 comes from the electrons with the atoms held, and +0.59 from the atoms' shifts, to which the vibration at 479 cm⁻¹ (53% Si and 46% P, by kinetic energy) gives +0.30. The harvesting figure e₃₁,f²/ε is up to 0.5 GPa, with the normal along (x, y, z) = (−0.21, 0.80, 0.56), where the film's relative permittivity is 12.7.", "In size, the largest longitudinal d is 1.7 pC/N, along (x, y, z) = (0.72, 0.39, 0.58). The largest voltage coefficient g of a plate with electrodes on its faces, which is d over the free crystal's permittivity, both along its normal, is 14.7 mV m/N, along (x, y, z) = (0.71, 0.39, 0.59). The largest shear coefficient of any cut is 3.7 pC/N in size, with the field along (x, y, z) = (0.13, 0.99, 0.00), and the shear in the plane normal to the field. The crystal isn't polar, so an equal pressure on all sides gives no polarisation.", "The electrons' and the atoms' parts largely cancel, so e and the figures that follow from it are rough."]}, "run_times": {"this_property": ["r²SCAN DFPT Γ-point phonons, permittivity and Born charges with their ground state (8 atoms, 5×5×5 k-mesh, 5×5×5 k-mesh for the density and further k-points of its own for the field's response): 26 s on 16 vCPUs (AMD EPYC).", "r²SCAN single point with Berry-phase polarisation, 5 runs (8 atoms, 6×6×6 k-mesh): 24 to 40 s each on 4 vCPUs (AMD EPYC), summing to 2.5 min.", "Together these used 17 vCPU-minutes."]}}